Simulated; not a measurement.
{"formula": "Y3In2Ga3O12", "space_group": "Ia-3d", "property": "band gap", "method": {"name": "HSE06, without phonons or spin–orbit coupling, but for the values that name the coupling", "program": "dft", "known_error": "In our tests on crystals other than halides to which it gave 4 to 6 eV, HSE06 missed 14 measured band gaps by 0.4 eV on average, nearly always too narrow, and 28 edges of absorption by as much, either way."}, "structure": {"cell": {"a": 12.585}, "sites": [["Y", "24c", 0.125, 0, 0.25], ["In", "16a", 0, 0, 0], ["Ga", "24d", 0.375, 0, 0.25], ["O", "96h", 0.0281, 0.0605, 0.6573]], "relaxed_in": "r²SCAN", "starting_structure": "a calculated one from the Materials Project"}, "values": {"band_gap_eV": 4.56, "gap_type": "direct", "valence_top_at": "Γ", "conduction_bottom_at": "Γ", "least_direct_gap_eV": 4.56, "band_gap_with_spin_orbit_eV": 4.56}, "measured": ["Measured on Y3In2Ga3O12 (Ia-3d): band gap 4.96 eV (powder, Cr3+-doped phosphor host)."], "ground_state": {"method": "r²SCAN", "program": "dft", "energy_above_hull_meV_per_atom": 0, "band_gap_eV": 3.53, "magnetic_order": "none"}, "notes_on_the_results": {"notes": ["Spin–orbit coupling doesn't change the gap in r²SCAN on this structure, and so is taken not to change HSE06's."]}, "run_times": {"this_property": ["HSE06 single point (80 atoms, 2×2×2 k-mesh): 46 s on 32 vCPUs (Intel Xeon).", "r²SCAN+SOC single point with band energies (80 atoms, 3×3×3 k-mesh, with a search for the band edges over many further k-points): 1.8 min on 16 vCPUs (Intel Xeon).", "Together these used 53 vCPU-minutes.", "Of these, the runs added for a study of the band edges with spin–orbit coupling (methods run: r²SCAN+SOC) used 28 vCPU-minutes.", "A calculation may also rest on runs that weren't added for it."]}}